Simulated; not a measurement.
{"formula": "Ga2SeS2", "space_group": "I4_1md", "property": "lattice thermal conductivity", "of": {"temperature_K": 300}, "method": {"name": "the phonons' Boltzmann equation with three-phonon, four-phonon and isotope scattering, and wave-like tunnelling between branches, on forces from r²SCAN+rVV10", "program": "The DFT code, phono3py 4.13 and FourPhonon 1.3, with our own scripts for the force constants", "known_error": "In our test of r²SCAN near 300 K on 44 crystals that are bonded in three dimensions, it lay typically 13% above single crystals' measured values and 50% above polycrystals', and one in ten was off by a factor of 2."}, "notes": ["The crystal is taken as perfectly ordered, and any mixing of its elements on one kind of site, as in a solid solution, would usually lower the conductivity, and greatly if their masses differ widely.", "The conductivity is a mean over directions, for the perfect lattice as it is at 0 K, whether or not that survives to this temperature.", "The force constants were fitted to the forces in 128 randomly displaced supercells, with Born charges found by perturbation theory with r²SCAN.", "The strongest bonds set the cubic forces' share, which says little of a loosely held atom.", "The carriers' medians are weighted by the heat that each mode carries, and that of the free path needn't be the product of the other two. These medians follow whichever modes still carry the heat, so more scattering can raise them.", "Branches are counted from the lowest at each wavevector.", "The phonons' mesh has 810 wavevectors, and a listed mode's share of the heat is that of all its equivalent wavevectors together. The modes nearest Γ also stand for the longer waves that the mesh misses, so their shares, and those of the lowest frequencies, depend on the mesh. The four-phonon rates are sampled at random, so the lifetime and share of a mode that is scattered mostly that way can be far off.", "Tunnelling between branches is in the conductivity, and is left out of the shares of the heat and of the medians.", "Wavevectors q are in the reciprocal axes of the conventional cell.", "The remaining notes are on the crystal's structure and ground state.", "The gap in r²SCAN+rVV10 is typically 20 to 30% too narrow, by our tests."], "values": {"conductivity_W_per_m_K": 4.3, "conductivity_by_axis_W_per_m_K": {"a": 4.4, "b": 4.4, "c": 4.1}, "isotopically_pure_conductivity_W_per_m_K": 4.4, "conductivity_in_100_nm_grains_W_per_m_K": 2.1, "conductivity_by_axis_within_one_100_nm_grain_W_per_m_K": {"a": 2.3, "b": 2.3, "c": 1.7}, "frequency_below_which_heat_is_carried_in_100_nm_grains_cm-1": {"50%": 50, "90%": 192}, "percent_of_heat_by_the_lowest_three_branches_in_100_nm_grains": 53, "lattice_thermal_diffusivity_mm2_per_s": 2.8, "isochoric_heat_capacity_MJ_per_m3_K": 1.54, "heat_carriers": {"median_free_path_nm": 140, "median_speed_km_per_s": 2.2, "median_lifetime_ps": 55, "percent_of_heat_capacity_that_carries_half_the_heat": 0.37}, "frequency_below_which_heat_is_carried_cm-1": {"50%": 29, "90%": 138}, "percent_of_heat_by_frequency_cm-1": {"0 to 20": 16, "20 to 40": 52, "40 to 60": 10, "60 to 80": 5, "80 to 100": 4, "100 to 120": 1, "120 to 140": 2, "140 to 160": 1, "160 to 180": 2, "180 to 200": 2, "over 200": 4}, "percent_of_heat_by_branch": {"1": 19, "2": 36, "3": 21, "4": 2, "5": 4, "6": 2, "7 to 30": 16}, "modes_that_carry_the_most_heat": [{"branch": 2, "at": "q = (1/9, 0, 1/5)", "equivalent_wavevectors": 8, "frequency_cm-1": 22, "speed_km_per_s": 2.5, "lifetime_ps": 170, "percent_of_heat": 7.1}, {"branch": 3, "at": "q = (1/9, 0, 0)", "equivalent_wavevectors": 4, "frequency_cm-1": 24, "speed_km_per_s": 4.2, "lifetime_ps": 100, "percent_of_heat": 6.0}, {"branch": 2, "at": "q = (1/9, 0, 0)", "equivalent_wavevectors": 4, "frequency_cm-1": 14, "speed_km_per_s": 2.5, "lifetime_ps": 260, "percent_of_heat": 5.5}, {"branch": 3, "at": "q = (0, 0, 1/5)", "equivalent_wavevectors": 2, "frequency_cm-1": 25, "speed_km_per_s": 3.7, "lifetime_ps": 160, "percent_of_heat": 4.5}, {"branch": 3, "at": "q = (1/9, 0, 1/5)", "equivalent_wavevectors": 8, "frequency_cm-1": 32, "speed_km_per_s": 3.3, "lifetime_ps": 55, "percent_of_heat": 4.1}, {"branch": 2, "at": "q = (1/9, 1/9, 1/5)", "equivalent_wavevectors": 8, "frequency_cm-1": 26, "speed_km_per_s": 2.4, "lifetime_ps": 110, "percent_of_heat": 3.5}, {"branch": 2, "at": "q = (1/9, 1/9, 0)", "equivalent_wavevectors": 4, "frequency_cm-1": 22, "speed_km_per_s": 2.6, "lifetime_ps": 170, "percent_of_heat": 3.5}, {"branch": 1, "at": "q = (1/9, 1/9, 1/5)", "equivalent_wavevectors": 8, "frequency_cm-1": 23, "speed_km_per_s": 2.2, "lifetime_ps": 100, "percent_of_heat": 2.9}], "heat_capacity_weighted_anharmonic_linewidth_percent_of_frequency": 1.3, "cubic_forces_at_classical_thermal_displacements_percent_of_harmonic": 18, "four_phonon_percent_of_heat_carrying_phonons_scattering": 19, "tunnelling_percent_of_conductivity": 3}, "structure": {"cell": {"a": 6.854, "c": 10.354}, "sites": [["Ga", "8b", 0, 0.2292, 0], ["Se", "4a", 0, 0, 0.6108], ["S", "8b", 0, 0.252, 0.2198]], "relaxed_in": "r²SCAN+rVV10", "starting_structure": "a calculated one from the Open Quantum Materials Database"}, "ground_state": {"method": "r²SCAN+rVV10", "program": "dft", "energy_above_hull_meV_per_atom": 9, "magnetic_order": "none"}, "notes_on_the_results": {"notes": ["The conductivity would be 28% higher without four-phonon scattering, and unchanged in the relaxation-time approximation.", "Our own correction for the longest sound waves, which phono3py's mesh samples poorly, gives 17% of the conductivity.", "The grains' walls are taken to scatter every phonon. The conductivity in grains includes 0.11 W/(m K) of tunnelling, which was calculated again with the walls' scattering added to the modes' widths. The values by axis within one grain include tunnelling.", "By the fitted force constants, the lowest optical mode at Γ is 61 cm⁻¹, moving the atoms mostly perpendicular to c, with 85% of its kinetic energy on Se and 10% on Ga; and the lowest mode of the waves that double the cell, at q = (1/2, 0, 1/2), is 34 cm⁻¹, moving the atoms mostly perpendicular to c, with 42% of its kinetic energy on Se, 40% on Ga and 18% on S. Under 40 cm⁻¹ the fit can be off by tens of cm⁻¹, and can hide a weak instability. A mode can be low because its atoms are heavy, so these shares needn't show which atom is held most loosely.", "A separate calculation of its harmonic spectrum, by frozen waves, found no imaginary mode at its own wavevectors."]}, "run_times": {"this_property": ["Drawing of randomly displaced supercells: 1 s on 4 vCPUs (AMD EPYC).", "r²SCAN+rVV10 single point, 132 runs: from 7 s (30 atoms, 9 k-points) to 25 s (50 atoms, 12 k-points) on 16 vCPUs (AMD EPYC), summing to 29 min.", "r²SCAN DFPT permittivity and Born charges with their ground state (10 atoms, 75 k-points, further k-points of its own for the field's response): 14 s on 16 vCPUs (AMD EPYC).", "phono3py and FourPhonon, phonon Boltzmann transport with three-phonon scattering and randomly sampled four-phonon processes, after a fit of force constants to given forces (10 atoms, 810 three-phonon q-points): 4.1 min on 16 vCPUs (Intel Xeon).", "Together these used 8.8 vCPU-hours."]}}